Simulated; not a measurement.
{"series": "desorption of a radical, as the face changes (reaction: H* → H(g); crystal: InN; cover of the other sites: H; other atom's group: H)", "what_changes": "the face", "about": "These values are gathered from the members' own records, and the series may have further members that aren't given here. A pair of members is compared in the methods that have both. The methods disagree on it if two put it in opposite orders, each by more than any stated margin, and it's otherwise too close to tell if one is within that margin. Signs are counted likewise. A percentage is null where the mean size is within the margin. Agreement between methods doesn't show that they're right.", "quantities": [{"quantity": "the desorption energy, in eV", "methods_and_checks": ["Plane-wave PAW DFT on slabs in the DFT code, with no zero-point terms. A learned potential proposed the structures, r²SCAN+rVV10 converged them, and any other method is a single point on those. Too few measurements were found to check this sort of step. Against the measured barrier to methyl's desorption from GaAs(001), whose face and coverage needn't be ours, r²SCAN+rVV10 was 0.37 eV too low (19% of its size). On the same structures the error was 0.26 eV (13%) in HSE06-D3(BJ), 0.36 eV (18%) in rev-vdW-DF2, 0.74 eV (38%) in RPBE. RPBE has no dispersion term, so can put a state that dispersion binds, as it does a large adsorbed molecule, far too high. The methods' agreement is therefore also counted without it."], "members": [{"member": "(000-1), at a surface N atom, with one top atom in four uncovered", "r²SCAN+rVV10": 4.7, "HSE06-D3(BJ)": 4.79, "rev-vdW-DF2": 4.78, "RPBE": 4.53}, {"member": "(0001), at a surface In atom, with one top atom in four uncovered", "r²SCAN+rVV10": 2.53, "HSE06-D3(BJ)": 2.52, "rev-vdW-DF2": 2.5, "RPBE": 2.33}, {"member": "(0001)-2×2 with N adatoms, at a surface N adatom", "r²SCAN+rVV10": 4.76, "HSE06-D3(BJ)": 4.86, "rev-vdW-DF2": 4.83, "RPBE": 4.56}], "agreement": {"margin": 0.03, "all methods but RPBE": {"on_each_member's_sign": {"agree": 3, "disagree": 0}, "on_each_pair's_order": {"agree": 3, "disagree": 0}}, "all methods": {"on_each_member's_sign": {"agree": 3, "disagree": 0}, "on_each_pair's_order": {"agree": 2, "disagree": 0, "too_close_to_tell": 1}}, "HSE06-D3(BJ) against r²SCAN+rVV10": {"on_each_member's_sign": {"agree": 3, "disagree": 0}, "on_each_pair's_order": {"agree": 3, "disagree": 0}, "mean_difference": 0.06, "mean_absolute_difference_as_percent_of_the_mean_size": 1.7, "mean_absolute_difference_in_changes_between_members_as_percent_of_their_mean_size": 4.9}, "rev-vdW-DF2 against r²SCAN+rVV10": {"on_each_member's_sign": {"agree": 3, "disagree": 0}, "on_each_pair's_order": {"agree": 3, "disagree": 0}, "mean_difference": 0.04, "mean_absolute_difference_as_percent_of_the_mean_size": 1.5, "mean_absolute_difference_in_changes_between_members_as_percent_of_their_mean_size": 4.9}, "RPBE against r²SCAN+rVV10": {"on_each_member's_sign": {"agree": 3, "disagree": 0}, "on_each_pair's_order": {"agree": 2, "disagree": 0, "too_close_to_tell": 1}, "mean_difference": -0.19, "mean_absolute_difference_as_percent_of_the_mean_size": 4.8, "mean_absolute_difference_in_changes_between_members_as_percent_of_their_mean_size": 1.3}}}]}